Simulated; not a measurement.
{"formula": "Ta2Co", "space_group": "I4/mcm", "property": "electric field gradients and quadrupole couplings", "method": {"name": "r²SCAN", "program": "dft", "known_error": "In our tests on 74 crystals, 83 quadrupole couplings of various elements lay typically 10% from the measured ones, and within 25% four times in five, though small ones can be far off."}, "notes": ["The gradients are for atoms at rest. Vzz is the tensor's principal value of largest size. A coupling is the size of eQVzz/h, for the isotope's tabulated quadrupole moment Q (Stone, IAEA, INDC(NDS)-0833, 2021).", "Spin–orbit coupling is left out, which can move the gradients at and beside Ta. In our tests it moved some heavy elements' by next to nothing, and Bi's in Bi₂Se₃ by over half."], "caution": "Some of these results are doubtful; see the notes after them.", "structure": {"cell": {"a": 6.079, "c": 4.965}, "sites": [["Ta", "8h", 0.1614, 0.6614, 0], ["Co", "4a", 0, 0, 0.25]], "relaxed_in": "r²SCAN", "starting_structure": "a measured one from the Crystallography Open Database"}, "values": {"sites": {"Ta": {"Vzz_1e21_V_per_m2": 11.8, "asymmetry": 0.34, "isotope": "181Ta", "quadrupole_coupling_size_MHz": 908, "highest_NQR_line_MHz": 192}, "Co": {"Vzz_1e21_V_per_m2": 0.84, "asymmetry": 0.0, "Vzz_axis": "along c (towards a neighbouring Co)", "isotope": "59Co", "quadrupole_coupling_size_MHz": 8.55, "highest_NQR_line_MHz": 1.83}}}, "ground_state": {"method": "r²SCAN", "program": "dft", "energy_above_hull_meV_per_atom": 0, "magnetic_order": "none"}, "notes_on_the_results": {"notes": ["By Löwdin's projections, Co's d orbitals hold 7.85 electrons, and dxy + dx²−y² − (dxz + dyz)/2 − dz² is +0.09, with z along the axis of Vzz. These counts move charge from anions to cations, so they compare only between sites with like neighbours, and to about 0.03 electron. A positive imbalance makes Vzz more positive, but uneven p orbitals, which aren't counted, often outweigh it.", "At Ta, a coarser mesh of k-points may change the gradient by up to a quarter, or by 0.04 × 10²¹ V/m² where it is small."]}, "run_times": {"this_property": ["r²SCAN single point with electric field gradients (6 atoms, 17×17×17 k-mesh): 6 s on 16 vCPUs (AMD EPYC).", "r²SCAN single point with electric field gradients (6 atoms, 13×13×13 k-mesh): 9 s on 4 vCPUs (AMD EPYC).", "r²SCAN single point (6 atoms, 10×10×10 k-mesh): 26 s on 4 vCPUs (Intel Xeon).", "Together these used 3.9 vCPU-minutes."]}}